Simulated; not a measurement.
{"formula": "BaHfSi3O9", "space_group": "P-6c2", "property": "point defect", "of": {"defect": "Al on Hf's site"}, "method": {"name": "r²SCAN supercell at one k-point, searched from several starting structures in PBEsol, relaxed in VASP, given its energies by single points in our DFT code, corrected for its size, and set against HSE06's band edges", "program": "VASP 6.6.1 for the supercells' structures, with our DFT code for their energies, our DFT code for the band edges and the permittivity, and pydefect 0.10.1 for the correction", "known_error": "Twenty-four acceptors' levels were 0.26 eV from measured ones on average, and mostly too deep, and localised holes were up to 0.8 eV too deep; formation energies were 0.5 eV off for Schottky and Frenkel pairs, nearly all in halides, and a like calculation of neutral oxygen vacancies was 0.8 eV off. All those tests but the oxygen vacancies' had VASP's energies for the supercells, and not our DFT code's. The cells weren't relaxed again in our DFT code, which would usually change the energies only slightly. A capture's relaxation and emission peak are more sensitive to that."}, "notes": ["Charges from +1 to −1 were calculated, in a supercell of 84 atoms whose images lie 10.0 Å apart. There, at one mean-value k-point, away from Γ, VASP relaxed nine defect structures with PBEsol, and then, with r²SCAN, the best at each charge that the defect held. A relaxation stops, often at its first step in the second functional, once it is predicted to gain under 4 meV more in the first or 8 meV in the second, and that gain is counted. One that runs out of steps may have up to 50 meV left. The size correction (after Kumagai and Oba) uses a static permittivity of 8.5 to 8.9 by axis.", "The remaining notes are on the crystal's structure and ground state.", "The gap in r²SCAN is typically 20 to 30% too narrow, by our tests."], "caution": "Some of these results are doubtful; see the notes after them.", "values": {"host_band_gap_eV": 6.48, "stable_charges": [0, -1], "further_charges_may_be_stable": true, "transition_levels": [{"charges": "0/-1", "above_valence_band_eV": 1.81, "below_conduction_band_eV": 4.66, "kind": "hole localised at the defect"}], "formation_energy_with_fermi_level_at_valence_band_top_eV": {"0": 1.68, "-1": 3.5}, "formation_energy_with_fermi_level_in_mid_gap_eV": 0.26, "growth_for_these_energies": {"favours_the_defect": "most", "chemical_potentials_from_elements_at_0_K_eV": {"Al": -6.95, "Hf": -9.72}, "in_equilibrium_with": ["O₂ gas at 1000 K and 1 bar", "solid BaSi₂O₅ from the Materials Project", "solid SiO₂ from the Materials Project", "solid BaAl₂Si₂O₈ from the Materials Project"]}, "unpaired_electrons": {"0": 1, "-1": 0}, "capture_of_a_carrier": {"charge_before": 0, "captures": "electron", "zero_phonon_line_eV": 4.66, "relaxation_energy_eV": 1.36, "mean_phonon_energy_meV": 82, "huang_rhys_factor": 16.5, "classical_barrier_to_nonradiative_capture_eV": 2.0, "emission_peak_if_radiative_eV": 3.3, "emission_width_at_300_K_eV": 0.82}}, "structure": {"cell": {"a": 6.772, "c": 10.021}, "sites": [["Ba", "2a", 0, 0, 0], ["Hf", "2c", "1/3", "2/3", 0], ["Si", "6k", 0.4443, 0.0529, 0.25], ["O", "6k", 0.4202, 0.2827, 0.25], ["O", "12l", 0.0869, 0.4081, 0.1165]], "relaxed_in": "r²SCAN", "starting_structure": "a calculated one from the Materials Project"}, "ground_state": {"method": "r²SCAN", "program": "our DFT code", "energy_above_hull_meV_per_atom": 0, "magnetic_order": "none"}, "notes_on_the_results": {"notes": ["Aligned by the mean electrostatic potential, HSE06's valence-band top lies 0.81 eV below r²SCAN's, and its conduction-band bottom 0.36 eV above r²SCAN's, whose gap is 5.31 eV with the supercell's settings. These values leave out spin–orbit coupling, which hardly changes the ground state's gap. Unless it is said below, a deep level stays put while those edges move, so its depth changes by that edge's shift.", "The formation energies and levels are from single points in our DFT code with r²SCAN, at the same k-point, on the structures that VASP relaxed: the perfect cell's and the defect's at charges of +1, 0 and −1, and also as the trapped hole distorts it. The elements' energies are our DFT code's too, as the chemical potentials are. The structures, the spins, the orbitals that decide which states count and the relaxation that follows a capture are VASP's. So are r²SCAN's own gap and band edges above, and the energy by which the perfect crystal traps a carrier, which therefore compares only roughly with the energies here.", "At the level (0/−1) the hole is localised on a single O (one with 1 Al, 1 Ba and 1 Si neighbours). Its energy is taken from the orbital that it empties, in the distorted cell with that orbital filled, since r²SCAN would spread it out, and moves with the valence-band top from r²SCAN to HSE06. It isn't known whether the defect can turn positive, since no starting structure put a second hole into the first one's distortion.", "At a charge of −1, it has 6 O at 1.93 Å, where Hf had 6 O at 2.07 Å. At a charge of 0 the defect has the localised hole. 77% of its orbital is on one O, with 6% on another O nearby. The first O's bond to Si, of 1.60 Å, lengthens by 0.08 Å, its bond to Al, of 1.93 Å, lengthens by 0.13 Å, and its bond to Ba, of 2.72 Å, lengthens by 0.25 Å.", "At a charge of 0 the defect can capture an electron from the conduction-band bottom, which frees 4.66 eV. The atoms then move, by 3.0 amu^½ Å in mass-weighted distance, and give 1.36 eV to phonons, so the emission peaks at 3.30 eV. Of that relaxation, 0.43 eV is the correction for the cell's size, mostly for the ions' polarisation beyond it. The motion and its forces are only those within the cell. By the forces that set off that motion, the phonons' mean energy is 82 meV, and so the Huang–Rhys factor is 17. That makes the band 0.79 eV wide at half its height in the cold, and 0.82 eV at 300 K. The two states' parabolas cross 2.0 eV up, which is the classical barrier to capture without light. Any error in HSE06's gap passes into these energies. Stiff modes rule the phonons' mean energy, so the Huang–Rhys factor is a lower bound. The electron is taken from its band's edge, though by this method it first traps itself in this crystal, by 0.24 eV, which would lower the zero-phonon line by as much. In our tests in GaN, this method's emission peaks were 0.15 to 0.9 eV too low.", "At a charge of +1, r²SCAN's own state would be stable. It is left out, since this method can't put a further hole's energy on the same footing as the trapped first one's, so the defect may well turn positive.", "These further numbers aren't settled. A state at a charge of +1 isn't counted, since this method can't put a further, loosely held hole on the same footing as the trapped first one. If it is counted, then by r²SCAN's own states, at +1, 0 and −1, without the trapped one, (+1/0) lies 0.79 eV above the valence-band top.", "By this method a hole also traps itself in the perfect crystal, by 0.79 eV, so no more than the rest of its depth binds it to the defect.", "O₂ is taken as no richer than at 1000 K and 1 bar, and all else is at 0 K. With the Fermi level less than 2.98 eV below the conduction-band bottom its energy is below zero, so it would form until it had pushed the Fermi level back.", "Only the nearest neighbours are listed, so longer bonds may be left out. HSE06 often makes so wide a gap too narrow, by a few tenths of an eV or, in the widest, by over 2 eV, so levels may lie further from one edge or both than is given, and one just inside the true gap may be missed. The edges' error also passes into the formation energies of charged states, and of those with a shallow or localised carrier."]}, "run_times": {"this_property": ["Our DFT code, r²SCAN single point, 6 runs: from 12 s (28 atoms, 48 k-points) to 4.9 min (84 atoms, 1 k-point, spin-polarised, charged cell) on 4 vCPUs, summing to 11 min.", "Our DFT code, HSE06 single point with band energies (28 atoms, 18 k-points, bands at 1 k-point): 69 s on 16 vCPUs (AMD EPYC).", "Our DFT code, r²SCAN single point with band energies, 2 runs (28 atoms, 75 k-points): 25 s (bands at 4 k-points) and 88 s (bands at 13 k-points) on 4 vCPUs.", "Our DFT code, r²SCAN DFPT Γ-point phonons, permittivity and Born charges with their ground state (28 atoms, 48 k-points, further k-points of its own for the field's response): 93 s on 16 vCPUs (AMD EPYC).", "pydefect, finite-size charge corrections, 15 runs: 2 to 4 s each on 4 vCPUs, summing to 40 s.", "Its runs, timed or not, include those on the perfect crystal, and any on an element, but not those behind its hull of competing phases."]}}